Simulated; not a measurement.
{"formula": "In2GeS4", "space_group": "Pnma", "property": "point defect", "of": {"defect": "Pr on In's site", "site": ["In", "4c", 0.0711, 0.25, 0.0955]}, "method": {"name": "HSE06 supercell at one k-point, with the atoms held where r²SCAN left them after a search in PBEsol, and corrected for its size, with the 4f electrons of Pr held in the core, as many as Pr³⁺ has", "program": "VASP 6.6.1, with our DFT code for the band gap and the permittivities, and pydefect 0.10.1 for the correction", "known_error": "This sort of defect wasn't checked systematically, but donors' levels deeper than 0.1 eV were 0.3 eV from measured ones on average, and anion vacancies' 0.5 eV; any level at which the 4f shell of Pr gains or loses an electron is missing, and so is any charge that needs one."}, "notes": ["VASP then ran HSE06 on one of the defect's structures and on the perfect cell, with the atoms held. Those are the states that were stable in r²SCAN or might become so, and the hybrid hasn't tested any other charge. The valence-band top is the perfect cell's highest level, moved by r²SCAN's step from its k-point to the true top, and the gap of 1.3 eV is HSE06's by our DFT code.", "The 4f electrons of Pr are held in the core, so any band edge, level or trapping that they would bring is left out.", "An electron that might trap itself beside it wasn't sought. Only the nearest neighbours are listed, so longer bonds may be left out."], "values": {"host_band_gap_eV": 1.29, "stable_charges": [0], "transition_levels": []}, "structure": {"cell": {"a": 12.707, "b": 3.891, "c": 12.839}, "sites": [["In", "4c", 0.0711, 0.25, 0.0955], ["In", "4c", 0.1247, 0.25, 0.6371], ["Ge", "4c", 0.3189, 0.25, 0.8662], ["S", "4c", 0.0889, 0.25, 0.4478], ["S", "4c", 0.265, 0.25, 0.1877], ["S", "4c", 0.3803, 0.25, 0.4741], ["S", "4c", 0.4673, 0.25, 0.7421]], "relaxed_in": "r²SCAN", "starting_structure": "a guess, made by putting other elements into another crystal's structure, and relaxing or resizing it with learned potentials"}, "ground_state": {"method": "r²SCAN", "program": "our DFT code", "energy_above_hull_meV_per_atom": 43, "magnetic_order": "none"}, "notes_on_the_results": {"notes": ["Charges from +2 to −2 were calculated, in a supercell of 84 atoms whose images lie 11.7 Å apart. There, at one mean-value k-point, away from Γ, VASP relaxed 18 defect structures with PBEsol, and then, with r²SCAN, the best at each charge that the defect held. A relaxation stops, often at its first step in the second functional, once it is predicted to gain under 4 meV more in the first or 8 meV in the second, and that gain is counted. One that runs out of steps may have up to 50 meV left. The size correction (after Kumagai and Oba) uses a static permittivity of 13 to 21 by axis. Of two sites it is on the one that is lowest at a charge of 0, by 0.00 eV in PBEsol. Its other charges were started only there, and on another site its levels may differ.", "The defect is neutral at every Fermi level, with no level found in the gap. No positive state was found to be stable in the gap. No negative state was found to be stable in the gap.", "Counting from the valence-band top, the study from r²SCAN's energies, in the same gap, has no level in the gap.", "At a charge of 0, it has 6 S at 2.78 to 2.93 Å, where In had 6 S at 2.57 to 2.75 Å.", "The remaining notes are on the crystal's structure and ground state.", "At its size, the gap in r²SCAN is typically 20 to 40% too narrow, by our tests, and can be under half the real one."]}, "run_times": {"this_property": ["Our DFT code, r²SCAN single point (28 atoms, 20 k-points): 21 s on 4 vCPUs (AMD EPYC).", "Our DFT code, HSE06 single point (28 atoms, 24 k-points): 3.4 min on 32 vCPUs (AMD EPYC).", "Our DFT code, r²SCAN single point with band energies (28 atoms, 32 k-points, bands at 4 k-points): 24 s on 4 vCPUs (AMD EPYC).", "Our DFT code, r²SCAN DFPT Γ-point phonons, permittivity and Born charges with their ground state (28 atoms, 40 k-points, 176-point k-mesh for the density and further k-points of its own for the field's response): 5.3 min on 16 vCPUs (AMD EPYC).", "pydefect, finite-size charge corrections, 15 runs: 2 to 4 s each on 4 vCPUs (Intel Xeon), summing to 43 s.", "Its runs, timed or not, include those on the perfect crystal, and the semilocal search for the defect's structures."]}}